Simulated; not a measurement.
{"material": "amorphous Ti₀.₆Pr₀.₄O₁.₈ on GaN", "family": "amorphous insulators on GaN and silicon carbide", "design": {"channel": "GaN", "host": "Ti", "guest": "Pr", "share": 0.4, "nitrogen": 0}, "what": "one cell of amorphous Ti₀.₆Pr₀.₄O₁.₈", "formula": "Pr14Ti21O63", "method": "Quenched from the melt with the learned potential PET-MAD, which also gave the vibrations, and relaxed with its cell in r²SCAN (our DFT code). The gap with vibrations is from one snapshot, so its difference from the gap at rest is noisy. A gap is at Γ. It passes over one filled level for every 20 anions, and up to as many empty ones that are spread over fewer than ten atoms. The optical permittivity is from r²SCAN in VASP.", "check_against_measurements": {"summary": "Barriers for holes were compared with 18 photoemission values from three groups, mostly of simple oxides on GaN. A change of insulator within one group's values was 0.63 eV off, against 1.03 eV for predicting no change, but among the metal oxides alone it was hardly better than predicting no change. Barriers for electrons failed the same check (1.6 eV off, no better than no change), and oxynitrides, the interface's own dipole and the other properties are unchecked.", "properties": {"barrier for holes": {"bar": "missed, with an error in a change of 0.63 eV, where 0.5 was allowed and predicting no change gives 1.03", "least_change_taken_as_resolved": "0.65 eV"}}, "failed": {"barrier for electrons": "an error in a change of 1.63 eV, against a bar of 0.50 and 1.60 for predicting no change"}}, "known_limit": "Against 12 measured cases on GaN and SiC, ten of this method's conduction edges were within about 0.8 eV, as often high as low. MgO's was about 3 eV too low, and that of an oxide of Al and Ti 1.5 eV too high. So a change in the barrier for electrons between insulators was no better than predicting none. Where our DFT code holds a lanthanide's 4f shell in the core, it uses pslibrary's PAW files with an added f projector. That projector was set by agreement with VASP, so a repeat in VASP isn't wholly independent.", "caveats": ["The learned potential treated Pr as La. DFT has Pr with its 4f shell in the core, so the edges leave out any 4f levels.", "By our own rule, a cell is partly crystallised if its cations' strongest Bragg peak is over half a perfect crystal's. Glassy ones have 0.15 to 0.4 of it, and some lie between.", "The hybrid's gaps of these glasses can miss those of real films by about 2 eV either way. Silica's is 9.9 eV against a measured 8.9 (Afanas'ev and Stesmans, 2000), and MgO's barriers on GaN are 2.3 eV for holes and 0.1 for electrons, against a measured 1.2 and 2.8 (Supardan and colleagues, 2019)."], "quench_ps": 14.1, "partly_crystallised": false, "density_g_cm3": 4.793, "optical_permittivity_zz": 4.309, "gap_ev": {"r2scan": 3.588, "hse06": 4.791, "dielectric_dependent_pbe0": 5.384, "dielectric_dependent_pbe0_with_vibrations": 5.441}, "cations": {"Pr": {"anions_around": 7.071, "median_bond_angstrom": 2.465}, "Ti": {"anions_around": 5.286, "median_bond_angstrom": 1.913}}, "largest_force_left_ev_angstrom": 0.033, "structure_from_learned_potential": {"lattice_angstrom": [[11.168, 0.0, 0.0], [0.0, 11.168, 0.0], [0.0, 0.0, 11.168]], "sites_fractional": [["Pr", 0.1867, 0.1595, 0.5949], ["Pr", 0.7709, 0.6344, 0.6022], ["Pr", 0.2447, 0.4879, 0.7079], ["Ti", 0.5527, 0.8982, 0.5504], ["Ti", 0.2252, 0.7372, 0.3364], ["O", 0.8805, 0.8523, 0.1437], ["O", 0.6044, 0.5643, 0.7346], ["Pr", 0.8644, 0.6224, 0.1721], ["O", 0.0165, 0.5093, 0.2609], ["O", 0.437, 0.7464, 0.8716], ["O", 0.1187, 0.3074, 0.1358], ["O", 0.8422, 0.3088, 0.434], ["O", 0.5773, 0.2794, 0.7908], ["Pr", 0.461, 0.5607, 0.4254], ["O", 0.209, 0.5832, 0.3818], ["O", 0.3547, 0.4021, 0.9855], ["O", 0.8493, 0.1708, 0.6544], ["O", 0.1625, 0.5093, 0.0664], ["Ti", 0.3313, 0.0734, 0.068], ["O", 0.5631, 0.3382, 0.0278], ["Ti", 0.194, 0.3515, 0.9906], ["O", 0.4899, 0.7779, 0.1125], ["Pr", 0.8703, 0.8081, 0.8777], ["O", 0.6764, 0.9206, 0.0072], ["Ti", 0.4574, 0.275, 0.9033], ["O", 0.586, 0.7353, 0.554], ["Ti", 0.1417, 0.068, 0.8731], ["Ti", 0.5908, 0.7334, 0.9798], ["O", 0.2756, 0.9485, 0.989], ["O", 0.1053, 0.8357, 0.3856], ["O", 0.9052, 0.4793, 0.0157], ["O", 0.1902, 0.0716, 0.1662], ["O", 0.0162, 0.981, 0.5808], ["O", 0.6811, 0.5272, 0.4196], ["O", 0.9371, 0.6646, 0.4749], ["Ti", 0.0184, 0.8029, 0.5304], ["Ti", 0.4759, 0.3019, 0.6414], ["O", 0.4179, 0.1694, 0.5764], ["O", 0.8152, 0.2697, 0.9014], ["O", 0.8663, 0.8264, 0.6366], ["Ti", 0.1722, 0.4704, 0.2332], ["O", 0.2424, 0.1289, 0.3938], ["O", 0.2431, 0.0319, 0.7522], ["O", 0.0562, 0.1643, 0.7688], ["Ti", 0.8559, 0.9945, 0.6134], ["Pr", 0.3297, 0.6369, 0.0296], ["Ti", 0.5131, 0.7004, 0.7237], ["Ti", 0.7481, 0.9403, 0.1509], ["O", 0.2367, 0.1866, 0.9607], ["O", 0.1297, 0.3629, 0.5967], ["Pr", 0.908, 0.2806, 0.0982], ["O", 0.5271, 0.3824, 0.2999], ["O", 0.9834, 0.1123, 0.9753], ["O", 0.1791, 0.3509, 0.3455], ["O", 0.9917, 0.1789, 0.3033], ["O", 0.3733, 0.6543, 0.6546], ["Ti", 0.7798, 0.3029, 0.5894], ["Ti", 0.489, 0.8674, 0.2533], ["O", 0.2107, 0.7471, 0.1779], ["O", 0.6539, 0.8648, 0.2617], ["O", 0.3999, 0.4214, 0.5592], ["O", 0.105, 0.4043, 0.8704], ["O", 0.003, 0.698, 0.0222], ["O", 0.6685, 0.987, 0.6173], ["Pr", 0.2517, 0.8213, 0.7676], ["Ti", 0.826, 0.1419, 0.348], ["Ti", 0.4494, 0.3783, 0.1463], ["O", 0.3564, 0.3141, 0.7678], ["O", 0.9216, 0.6141, 0.8084], ["O", 0.3534, 0.5057, 0.2066], ["O", 0.8255, 0.0198, 0.4449], ["O", 0.4953, 0.9607, 0.4125], ["O", 0.461, 0.1185, 0.9483], ["O", 0.5415, 0.5794, 0.9929], ["O", 0.0729, 0.9124, 0.8852], ["O", 0.3923, 0.7587, 0.3485], ["O", 0.805, 0.0914, 0.187], ["Ti", 0.6914, 0.3803, 0.3443], ["Pr", 0.4584, 0.1608, 0.3635], ["Pr", 0.5976, 0.0014, 0.8204], ["Ti", 0.1518, 0.1948, 0.2763], ["O", 0.623, 0.3174, 0.5511], ["O", 0.6517, 0.7881, 0.815], ["O", 0.8443, 0.4374, 0.6393], ["O", 0.4584, 0.8913, 0.6811], ["O", 0.7445, 0.676, 0.0065], ["O", 0.3703, 0.2427, 0.1742], ["Pr", 0.0839, 0.8984, 0.1063], ["Pr", 0.0133, 0.4592, 0.4674], ["O", 0.4344, 0.0087, 0.1912], ["Pr", 0.7056, 0.4652, 0.9044], ["O", 0.1854, 0.6346, 0.8612], ["Ti", 0.9018, 0.1524, 0.8348], ["Ti", 0.0282, 0.5664, 0.9245], ["O", 0.1268, 0.7371, 0.619], ["O", 0.8227, 0.0075, 0.8007], ["O", 0.6712, 0.2015, 0.3398], ["O", 0.7697, 0.4132, 0.2109]]}, "structure_after_r2scan": {"lattice_angstrom": [[11.158, -0.17, 0.028], [-0.17, 10.954, 0.02], [0.028, 0.02, 11.301]], "sites_fractional": [["Pr", 0.1848, 0.1598, 0.5895], ["Pr", 0.7711, 0.6357, 0.5977], ["Pr", 0.2497, 0.4848, 0.7129], ["Ti", 0.551, 0.9046, 0.5582], ["Ti", 0.2249, 0.7372, 0.3403], ["O", 0.8828, 0.85, 0.1513], ["O", 0.6103, 0.5603, 0.7459], ["Pr", 0.8681, 0.6204, 0.163], ["O", 0.0146, 0.5092, 0.259], ["O", 0.4481, 0.7425, 0.8827], ["O", 0.1173, 0.3032, 0.1336], ["O", 0.8435, 0.3135, 0.4242], ["O", 0.561, 0.2419, 0.7865], ["Pr", 0.4563, 0.5542, 0.4123], ["O", 0.2079, 0.5797, 0.3861], ["O", 0.3517, 0.4079, 0.9787], ["O", 0.8529, 0.1771, 0.6539], ["O", 0.1585, 0.5077, 0.0651], ["Ti", 0.3334, 0.0608, 0.0683], ["O", 0.5563, 0.3321, 0.0127], ["Ti", 0.1929, 0.351, 0.9896], ["O", 0.4896, 0.7797, 0.1199], ["Pr", 0.8696, 0.8074, 0.8727], ["O", 0.6779, 0.9129, 0.0109], ["Ti", 0.4446, 0.2594, 0.9007], ["O", 0.5871, 0.7393, 0.5645], ["Ti", 0.1391, 0.074, 0.8666], ["Ti", 0.5897, 0.7339, 0.9867], ["O", 0.2818, 0.9255, 0.9968], ["O", 0.1127, 0.8396, 0.3914], ["O", 0.9055, 0.4768, 0.012], ["O", 0.1888, 0.0678, 0.1595], ["O", 0.0157, 0.9933, 0.5725], ["O", 0.6799, 0.5315, 0.4162], ["O", 0.9448, 0.6672, 0.483], ["Ti", 0.0247, 0.8122, 0.5362], ["Ti", 0.4734, 0.2983, 0.6402], ["O", 0.408, 0.174, 0.5621], ["O", 0.8075, 0.2705, 0.9019], ["O", 0.8687, 0.8301, 0.6404], ["Ti", 0.1685, 0.468, 0.23], ["O", 0.2333, 0.1217, 0.388], ["O", 0.2419, 0.0354, 0.7502], ["O", 0.057, 0.1685, 0.7635], ["Ti", 0.8549, 0.0003, 0.6119], ["Pr", 0.3288, 0.6399, 0.0348], ["Ti", 0.5225, 0.6984, 0.7301], ["Ti", 0.7501, 0.9373, 0.1524], ["O", 0.248, 0.1843, 0.956], ["O", 0.1352, 0.3656, 0.5926], ["Pr", 0.907, 0.278, 0.096], ["O", 0.5255, 0.3852, 0.2922], ["O", 0.9846, 0.1243, 0.9706], ["O", 0.1747, 0.3453, 0.341], ["O", 0.9831, 0.1731, 0.2948], ["O", 0.3747, 0.6596, 0.6736], ["Ti", 0.785, 0.3061, 0.5807], ["Ti", 0.4913, 0.8669, 0.26], ["O", 0.2057, 0.7386, 0.1836], ["O", 0.6563, 0.866, 0.2662], ["O", 0.4078, 0.4302, 0.5651], ["O", 0.1038, 0.4013, 0.87], ["O", 0.0029, 0.7003, 0.0161], ["O", 0.6717, 0.9936, 0.6201], ["Pr", 0.2638, 0.8239, 0.778], ["Ti", 0.8182, 0.1435, 0.3455], ["Ti", 0.4519, 0.385, 0.1355], ["O", 0.3525, 0.3104, 0.7637], ["O", 0.9232, 0.6126, 0.8057], ["O", 0.3494, 0.5048, 0.206], ["O", 0.8208, 0.0223, 0.4455], ["O", 0.4985, 0.9629, 0.417], ["O", 0.4604, 0.1015, 0.9539], ["O", 0.5392, 0.5746, 0.0225], ["O", 0.0719, 0.9164, 0.8885], ["O", 0.3936, 0.7552, 0.3525], ["O", 0.792, 0.0973, 0.1838], ["Ti", 0.6897, 0.3847, 0.3378], ["Pr", 0.4497, 0.1608, 0.3552], ["Pr", 0.6048, 0.0071, 0.8251], ["Ti", 0.1447, 0.1876, 0.2731], ["O", 0.6269, 0.3201, 0.5626], ["O", 0.6561, 0.7907, 0.816], ["O", 0.8559, 0.4436, 0.6247], ["O", 0.4613, 0.8999, 0.6925], ["O", 0.7449, 0.6707, 0.9997], ["O", 0.3747, 0.2439, 0.164], ["Pr", 0.0866, 0.8886, 0.1015], ["Pr", 0.0183, 0.465, 0.4662], ["O", 0.4307, 0.0072, 0.1977], ["Pr", 0.7031, 0.4665, 0.9152], ["O", 0.1882, 0.635, 0.8651], ["Ti", 0.9014, 0.1611, 0.8327], ["Ti", 0.029, 0.5668, 0.9186], ["O", 0.1339, 0.7572, 0.6274], ["O", 0.8251, 0.0112, 0.8015], ["O", 0.6639, 0.2044, 0.3456], ["O", 0.7641, 0.416, 0.2018]]}, "run_times": ["r²SCAN and HSE06 on the channel's crystal in our DFT code (4 atoms): 11 s on 16 vCPUs (Intel Xeon).", "melt, quench and vibrations of the glass with PET-MAD, 6 runs (98 atoms): 2,115 to 2,864 s each on 4 vCPUs (AMD EPYC).", "r²SCAN relaxation of the glass in our DFT code, 6 runs (98 atoms): 189 to 895 s each on 16 vCPUs (AMD EPYC).", "levels of the glass in our DFT code, once with HSE06 and twice with dielectric-dependent PBE0, 6 runs (98 atoms): 251 to 770 s each on 16 vCPUs (AMD EPYC, Intel Xeon).", "melt and quench of the insulator on the channel with PET-MAD, 10 runs (275 atoms): 1,199 to 3,864 s each on 16 vCPUs (AMD EPYC).", "r²SCAN relaxation of the stack in our DFT code, 10 runs (365 atoms): 576 to 1,372 s each on 16 vCPUs (AMD EPYC, Intel Xeon)."]}